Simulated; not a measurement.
{"formula": "Mn3SnBr8", "space_group": "R-3m", "property": "orbital make-up of the electronic states", "method": {"name": "r²SCAN+U+rVV10 (U = 1.7 eV on Mn), with Löwdin's projections of the states", "program": "our DFT code", "known_error": "In our tests on eleven compounds of Cr to Ni, VASP's U, which acts on other orbitals than our DFT code's, gave the d states 1 to 9 points more of the valence edge, in one made the lowest empty state another band's, and moved the d states' centre up by up to 0.4 eV and the anion's p down by up to 0.6 in the five where those were compared, while another choice of orbitals often changes a share by 10 to 60% of itself."}, "notes": ["Our DFT code projects the states on free atoms' orbitals, made orthogonal by Löwdin's method, and our own script averages over energy, so counts and shares are approximate.", "A shell's centre is the mean energy of the middle 80% of its filled states, over all its element's atoms, and its marks are the means around their 10% and 90% points. Its count includes its share of the bonds, so a formally empty shell has one too.", "Energies are from the valence-band top, and states are counted down to −12 eV, or −17 for Sn 5s, Sn 5p and Br 4p. A shell may have gaps between its marks, so its centre is a mean and needn't be a level. Weight in a distant band can pull a mark far out, and the centre too.", "The U lowers the filled states of the shell that it acts on and raises the empty ones, so these figures depend on its size.", "The shares of the highest filled and the lowest empty state are means over any states that are degenerate with them. Those within 0.3 eV can differ, since a flatter band nearby can outweigh that state.", "The rest of the states lies in shells that aren't named, such as most elements' outer s, or in no orbital, as between the atoms. Most metals' empty p shells aren't projected on, so their neighbours' counts and shares take in part of that weight.", "These states are calculated without spin–orbit coupling, which would split Br 4p and Sn 5p.", "The remaining notes are on the crystal's structure and ground state.", "In our tests on five chlorides and bromides, the gap in r²SCAN with a U was up to 1.5 eV too narrow.", "r²SCAN+U+rVV10 can choose the wrong magnetic order, or give one to a crystal that really has none."], "structure": {"cell": {"a": 7.987, "c": 18.785}, "sites": [["Mn", "9d", 0.5, 0, 0.5], ["Sn", "3b", 0, 0, 0.5], ["Br", "6c", 0, 0, 0.2466], ["Br", "18h", 0.154, 0.846, 0.0842]], "relaxed_in": "r²SCAN+U+rVV10 (U = 1.7 eV on Mn)", "starting_structure": "a calculated one from the Alexandria database"}, "values": {"filled_shells": {"Mn 3d": {"electrons_per_atom": 5.2, "centre_eV": -4.14, "lower_mark_eV": -5.0, "upper_mark_eV": -2.1}, "Sn 5s": {"electrons_per_atom": 2.0, "centre_eV": -5.02, "lower_mark_eV": -7.8, "upper_mark_eV": -0.2}, "Sn 5p": {"electrons_per_atom": 1.5, "centre_eV": null, "lower_mark_eV": null, "upper_mark_eV": -2.6}, "Br 4p": {"electrons_per_atom": 5.5, "centre_eV": -2.95, "lower_mark_eV": -4.7, "upper_mark_eV": -1.4}}, "shares_within_0.3_eV_of_the_valence_band_top_percent": {"Br 4p": 67, "Sn 5s": 30, "Mn 3d": 2, "the rest": 1}, "shares_within_0.3_eV_of_the_conduction_band_bottom_percent": {"Mn 3d": 80, "Sn 5p": 6, "Br 4p": 3, "the rest": 11}, "shares_of_the_highest_filled_state_percent": {"Br 4p": 68, "Sn 5s": 29, "Mn 3d": 1, "the rest": 1}, "shares_of_the_lowest_empty_state_percent": {"Mn 3d": 88, "Br 4p": 1, "the rest": 12}}, "ground_state": {"method": "r²SCAN+U+rVV10", "program": "our DFT code", "energy_above_hull_meV_per_atom": 33, "magnetic_order": "antiferromagnetic"}, "notes_on_the_results": {"notes": ["Part of Sn 5p lies far down, among the s bands, which pull its lower mark down to −15.2 eV, and can pull its centre too, which comes out at −5.08 eV, so neither is given as a value.", "The remaining notes are on the crystal's structure and ground state.", "The crystal's relaxation began in space group C2/m with 12 atoms in the primitive cell, and ended within 0.03 Å of the higher symmetry of space group R-3m."]}, "run_times": {"this_property": ["Our DFT code, r²SCAN+U+rVV10 single point with density of states (24 atoms, 4×4×4 k-mesh, 9×9×9 k-mesh for the density of states, spin-polarised): 2.8 min on 16 vCPUs (Intel Xeon)."]}}